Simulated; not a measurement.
{"formula": "KSn2(PO4)3", "space_group": "R-3", "property": "electric field gradients and quadrupole couplings", "method": {"name": "r²SCAN", "program": "dft", "known_error": "In our tests on 74 crystals, 83 quadrupole couplings of various elements lay typically 10% from the measured ones, and within 25% four times in five, though small ones can be far off."}, "notes": ["The gradients are for atoms at rest. Vzz is the tensor's principal value of largest size. A coupling is the size of eQVzz/h, for the isotope's tabulated quadrupole moment Q (Stone, IAEA, INDC(NDS)-0833, 2021). A site's number counts its element's sites in the structure's order.", "Spin–orbit coupling is left out, which can move the gradients at and beside Sn. In our tests it moved some heavy elements' by next to nothing, and Bi's in Bi₂Se₃ by over half.", "The remaining notes are on the crystal's structure and ground state.", "The gap in r²SCAN is typically 20 to 30% too narrow, by our tests."], "caution": "Some of these results are doubtful; see the notes after them.", "structure": {"cell": {"a": 8.362, "c": 23.667}, "sites": [["K", "3a", 0, 0, 0], ["K", "3b", 0, 0, 0.5], ["Sn", "6c", 0, 0, 0.1478], ["Sn", "6c", 0, 0, 0.3462], ["P", "18f", 0.0002, 0.29, 0.2505], ["O", "18f", 0.0261, 0.2134, 0.1947], ["O", "18f", 0.032, 0.8298, 0.0926], ["O", "18f", 0.0762, 0.8582, 0.3995], ["O", "18f", 0.085, 0.8556, 0.7025]], "relaxed_in": "r²SCAN", "starting_structure": "a measured one from the Crystallography Open Database"}, "values": {"sites": {"K1": {"Vzz_1e21_V_per_m2": -3.31, "asymmetry": 0.0, "Vzz_axis": "along c", "isotope": "39K", "quadrupole_coupling_size_MHz": 4.83, "highest_NQR_line_MHz": 2.41}, "K2": {"Vzz_1e21_V_per_m2": -2.59, "asymmetry": 0.0, "Vzz_axis": "along c", "isotope": "39K", "quadrupole_coupling_size_MHz": 3.78, "highest_NQR_line_MHz": 1.89}, "Sn1": {"Vzz_1e21_V_per_m2": -2.61, "asymmetry": 0.0}, "Sn2": {"Vzz_1e21_V_per_m2": -1.67, "asymmetry": 0.0}, "P": {"Vzz_1e21_V_per_m2": 0.63, "asymmetry": 0.87}, "O1": {"Vzz_1e21_V_per_m2": 12.1, "asymmetry": 0.21, "isotope": "17O", "quadrupole_coupling_size_MHz": 7.47, "highest_NQR_line_MHz": 2.22}, "O2": {"Vzz_1e21_V_per_m2": 11.4, "asymmetry": 0.38, "isotope": "17O", "quadrupole_coupling_size_MHz": 7.03, "highest_NQR_line_MHz": 2.05}, "O3": {"Vzz_1e21_V_per_m2": 11.8, "asymmetry": 0.22, "isotope": "17O", "quadrupole_coupling_size_MHz": 7.31, "highest_NQR_line_MHz": 2.17}, "O4": {"Vzz_1e21_V_per_m2": 11.0, "asymmetry": 0.34, "isotope": "17O", "quadrupole_coupling_size_MHz": 6.84, "highest_NQR_line_MHz": 2.01}}}, "ground_state": {"method": "r²SCAN", "program": "dft", "energy_above_hull_meV_per_atom": 0, "magnetic_order": "none"}, "notes_on_the_results": {"notes": ["Where the asymmetry is near 1, Vzz's sign and axis say little."]}, "run_times": {"this_property": ["r²SCAN single point with electric field gradients (36 atoms, 98 k-points): 11 s on 16 vCPUs (AMD EPYC)."]}}